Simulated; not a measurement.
{"formula": "Ba3CaTc2N6", "space_group": "P-3m1", "property": "relaxed structure and formation energy", "method": {"name": "r²SCAN", "program": "dft", "known_error": "On compounds other than oxides and halides in our tests, it missed measured formation enthalpies by 0.06 eV per atom and volumes by 1.6% on average. Its competing phases and elements may have used any of our builds. Put on one zero, their energies agreed within 0.13 meV per atom in nine of ten, but about one magnetic run in fifty ended in another state."}, "notes": ["A learned potential took the relaxation's first steps, and DFT finished it. No distortion of lower symmetry was looked for, except any that an order of spins or orbitals brings, so the crystal may be unstable against one.", "The hull is built from a list of measured and predicted phases of these elements, in the same method. Most of those were relaxed by a learned potential and then loosely by DFT, which in a few left the potential's cell as it was.", "In our tests the cohesive energies of 22 transition metals missed by 0.4 eV per atom on average, and a compound carries its elements' errors in proportion.", "The density takes Tc's mass number as 98.", "A label such as Ba1 counts that element's sites, in the structure's order.", "The formation energy is relative to bcc Ba, fcc Ca, hcp Tc and N₂ molecules.", "Our list of phases has no other structure of this formula, so none was compared.", "Technetium has no stable isotope, so this crystal is radioactive.", "The gap in r²SCAN is typically 20 to 30% too narrow, by our tests."], "structure": {"cell": {"a": 6.249, "c": 7.242}, "sites": [["Ba", "1a", 0, 0, 0], ["Ba", "2d", "1/3", "2/3", 0.299], ["Ca", "1b", 0, 0, 0.5], ["Tc", "2d", "1/3", "2/3", 0.7639], ["N", "6i", 0.1733, 0.8267, 0.7147]], "relaxed_in": "r²SCAN", "before_relaxation": {"source": "a calculated one from the Alexandria database", "space_group": "P-3m1", "cell": {"a": 6.303, "c": 7.301}, "sites": [["Ba", "1a", 0, 0, 0], ["Ba", "2d", "1/3", "2/3", 0.2964], ["Ca", "1b", 0, 0, 0.5], ["Tc", "2d", "1/3", "2/3", 0.7644], ["N", "6i", 0.1728, 0.8272, 0.7146]]}}, "values": {"formation_energy_eV_per_atom": -0.878, "energy_above_hull_meV_per_atom": 0, "cohesive_energy_eV_per_atom": 5.0, "band_gap_eV": 1.29, "gap_is_direct": true, "least_direct_gap_eV": 1.29, "density_g_per_cm3": 4.96, "volume_Å3_per_atom": 20.41, "magnetic_order": "none", "dimensions_of_bonding": 3, "is_polar": false, "nearest_neighbours_Å": {"Tc–N": 1.77, "Ca–N": 2.44, "Ba–N": 2.79}, "neighbours": {"Ba1": "6 N at 2.79 Å", "Ba2": "9 N (6 at 3.13 and 3 at 3.47 Å) and 1 Tc at 3.37 Å", "Ca": "6 N at 2.44 Å [CaN₆ octahedron, angles 84 to 96°]", "Tc": "3 N at 1.77 Å [TcN₃, with angles of 116°]", "N": "1 Tc at 1.77 Å, 1 Ca at 2.44 Å and 4 Ba (1 at 2.79, 2 at 3.13 and 1 at 3.47 Å)"}, "shortest_distances_of_other_pairs_Å": {"Ba–Ca": 3.62}, "lowest_mixture_of_other_formulas": [{"formula": "Ba2TcN3", "space_group": "P-1", "share_of_atoms": 0.75, "formation_energy_eV_per_atom": -0.84, "structure_is_by_analogy": true}, {"formula": "Ca2TcN3", "space_group": "C2/c", "share_of_atoms": 0.25, "formation_energy_eV_per_atom": -0.889, "structure_is_from": "Alexandria"}], "energy_above_that_mixture_meV_per_atom": -25}, "notes_on_the_results": {"notes": ["Through its 6 N, Ba1 shares faces with 2 Ca, edges with 6 Ba, and corners with 6 Ba (Ba–N–Ba 168°) and 6 Tc. Through its 9 N, Ba2 shares faces with 3 Ba, 3 Ca and 1 Tc, edges with 3 Ba and 3 Tc, and corners with 9 Ba. Through its 6 N, Ca shares faces with 8 Ba, and corners with 6 Tc. Through its 3 N, Tc shares a face with 1 Ba, edges with 3 Ba, and corners with 3 Ba and 3 Ca.", "The relaxed crystal is itself among the listed phases, one from Alexandria.", "No moments survive from a start with parallel spins.", "The band gap is direct, at A."]}, "run_times": {"relaxation_and_ground_state": ["The learned potential PET-MAD, first guess at the structure, which DFT may not use (12 atoms): 11 s on 4 vCPUs (AMD EPYC).", "r²SCAN single point, 2 runs (12 atoms): 10 s (144 k-points) and 11 s (4×4×4 k-mesh, spin-polarised) on 4 vCPUs (Intel Xeon).", "r²SCAN relaxation (12 atoms, 4×4×4 k-mesh, 6 steps): 16 s on 4 vCPUs (Intel Xeon).", "r²SCAN single point with band energies, 2 runs (12 atoms, 4×4×4 k-mesh): 8 s (bands at 11 k-points) and 17 s (bands at 39 k-points) on 4 vCPUs (Intel Xeon).", "Together these used 4.9 vCPU-minutes."]}}